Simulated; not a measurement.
{"formula": "VO(PO4)", "space_group": "P4/n", "property": "point defect", "of": {"defect": "interstitial H"}, "method": {"name": "r²SCAN+rVV10 supercell at one k-point, searched from several starting structures in PBEsol, corrected for its size, and set against HSE06's band edges", "program": "VASP 6.6.1, with our DFT code for the band edges and the permittivity, and pydefect 0.10.1 for the correction", "known_error": "This sort of defect wasn't checked systematically, but donors' levels deeper than 0.1 eV were 0.4 eV from measured ones on average, and anion vacancies' 0.6 eV; formation energies were 0.5 eV off for Schottky and Frenkel pairs, nearly all in halides, and a like calculation of neutral oxygen vacancies was 0.8 eV off."}, "notes": ["Charges from +1 to −1 were calculated, in a supercell of 84 atoms whose images lie 9.7 Å apart. There, at one mean-value k-point, away from Γ, VASP relaxed eleven defect structures with PBEsol, and then, with r²SCAN+rVV10, the best at each charge that the defect held. A relaxation stops, often at its first step in the second functional, once it is predicted to gain under 4 meV more in the first or 8 meV in the second, and that gain is counted. One that runs out of steps may have up to 50 meV left. The size correction (after Kumagai and Oba) uses a static permittivity of 3.8 to 18.3 by axis.", "Only its likeliest places were calculated, so a lower one may have been missed. Only the nearest neighbours are listed, so longer bonds may be left out. In such a compound of V, HSE06's gap may be too wide as well as too narrow, and the levels' depths err with it. The edges' error also passes into the formation energies of charged states, and of those with a shallow or localised carrier.", "The remaining notes are on the crystal's structure and ground state.", "The gap in r²SCAN+rVV10 is typically 20 to 30% too narrow, by our tests."], "structure": {"origin_choice": 2, "cell": {"a": 6.16, "c": 4.156}, "sites": [["V", "2c", 0.25, 0.25, 0.1235], ["P", "2a", 0.25, 0.75, 0], ["O", "2c", 0.25, 0.25, 0.7458], ["O", "8g", 0.0486, 0.7272, 0.7845]], "relaxed_in": "r²SCAN+rVV10", "starting_structure": "a calculated one from the Materials Project"}, "values": {"host_band_gap_eV": 3.1, "stable_charges": [1, 0], "further_charges_may_be_stable": true, "transition_levels": [{"charges": "+1/0", "above_valence_band_eV": 2.13, "below_conduction_band_eV": 0.98, "kind": "electron localised at the defect"}], "formation_energy_with_fermi_level_at_valence_band_top_eV": {"+1": -1.87, "0": 0.26}, "formation_energy_with_fermi_level_in_mid_gap_eV": -0.32, "growth_for_these_energies": {"favours_the_defect": "most", "chemical_potentials_from_elements_at_0_K_eV": {"H": -1.02}, "in_equilibrium_with": ["solid V(PO₄)(OH) from OQMD"]}, "unpaired_electrons": {"+1": 0, "0": 1}, "capture_of_a_carrier": {"charge_before": 0, "captures": "hole", "zero_phonon_line_eV": 2.13, "relaxation_energy_eV": 0.71, "mean_phonon_energy_meV": 107, "huang_rhys_factor": 6.6, "classical_barrier_to_nonradiative_capture_eV": 0.7, "emission_peak_if_radiative_eV": 1.41, "emission_width_at_300_K_eV": 0.66}}, "ground_state": {"method": "r²SCAN+rVV10", "program": "our DFT code", "energy_above_hull_meV_per_atom": 21, "magnetic_order": "none"}, "notes_on_the_results": {"notes": ["Aligned by the mean electrostatic potential, HSE06's valence-band top lies 0.73 eV below r²SCAN+rVV10's, and its conduction-band bottom 0.56 eV above r²SCAN+rVV10's, whose gap is 1.81 eV with the supercell's settings. Unless it is said below, a deep level stays put while those edges move, so its depth changes by that edge's shift.", "At the level (+1/0) the electron is localised on a single V (one with 6 O neighbours). Its energy is taken from the orbital that it fills, in the distorted cell with that orbital empty, since r²SCAN would spread it out, and moves with the conduction-band bottom from r²SCAN to HSE06. It isn't known whether the defect can turn negative, since no starting structure put a second electron into the first one's distortion.", "At a charge of +1, it has 1 O at 1.07 Å. At a charge of 0 the defect has the localised electron. 82% of its orbital is on one V. The V's 6 bonds to O, of 1.59 to 2.47 Å, change by between −0.01 and +0.12 Å.", "From H₂ gas at 1000 K and 1 bar, whatever else that would form, H⁺ costs −2.18 eV with the Fermi level at the valence-band top.", "At a charge of 0 the defect can capture a hole from the valence-band top, which frees 2.13 eV. The atoms then move, by 1.5 amu^½ Å in mass-weighted distance, and give 0.71 eV to phonons, so the emission peaks at 1.41 eV. Of that relaxation, 0.26 eV is the correction for the cell's size, mostly for the ions' polarisation beyond it. The motion and its forces are only those within the cell. By the forces that set off that motion, the phonons' mean energy is 107 meV, and so the Huang–Rhys factor is 6.6. That makes the band 0.65 eV wide at half its height in the cold, and 0.66 eV at 300 K. The two states' parabolas cross 0.70 eV up, which is the classical barrier to capture without light. Any error in HSE06's gap passes into these energies. Stiff modes rule the phonons' mean energy, so the Huang–Rhys factor is a lower bound. The hole is taken from its band's edge, though by this method it first traps itself in this crystal, by perhaps 0.22 eV, which would lower the zero-phonon line by as much. In our tests in GaN, this method's emission peaks were 0.15 to 0.9 eV too low.", "By this method an electron also traps itself in the perfect crystal, by 0.54 eV, so no more than the rest of its depth binds it to the defect.", "H₂ and O₂ are taken as no richer than at 1000 K and 1 bar, and all else is at 0 K. Steam and hydrogen's other gaseous compounds are counted only as solids at 0 K, so in a crystal that hydrogen reduces easily the true formation energy is higher. With the Fermi level less than 1.87 eV above the valence-band top its energy is below zero, so it would form until it had pushed the Fermi level back.", "The remaining notes are on the crystal's structure and ground state.", "The crystal lies 21 meV per atom above another structure of this formula, one from the Materials Project in space group P4/n too but with its atoms arranged differently."]}, "run_times": {"this_property": ["Our DFT code, r²SCAN single point, 2 runs (14 atoms): 7 s (54 k-points) and 11 s (216 k-points) on 4 vCPUs (AMD EPYC).", "Our DFT code, r²SCAN single point with band energies, 3 runs (14 atoms): from 6 s (54 k-points, bands at 6 k-points) to 12 s (54 k-points, bands at 67 k-points) on 4 vCPUs (AMD EPYC), summing to 28 s.", "Our DFT code, HSE06 single point with band energies (14 atoms, 54 k-points, bands at 1 k-point): 34 s on 16 vCPUs (AMD EPYC).", "Our DFT code, r²SCAN DFPT Γ-point phonons, permittivity and Born charges with their ground state (14 atoms, 90 k-points, further k-points of its own for the field's response): 34 s on 16 vCPUs (AMD EPYC).", "pydefect, finite-size charge corrections, 16 runs: 2 to 3 s each on 4 vCPUs (Intel Xeon), summing to 36 s.", "Its runs, timed or not, include those on the perfect crystal, and any on an element, but not those behind its hull of competing phases."]}}